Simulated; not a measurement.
{"material": "Sn(100) on Ca-ended CaZrO₃(010) (orthorhombic perovskite structure)", "family": "metal films on oxides and halides", "design": {"metal": "Sn(100)", "substrate": "CaZrO3(010):Ca"}, "interface": "Sn(100) on Ca-ended CaZrO₃(010) (orthorhombic perovskite structure)", "metal_structure": "β-tin", "model": "A clean film on a clean face, at 0 K. It is strained to a common cell with at least six of its atoms to a layer, and never to a smaller one or a multiple of that, even where the two lattices match, so it usually meets the face at many different sites. The work of adhesion is the work to part them, or twice the metal's surface energy if that is less. The contact angle follows from it by the Young–Dupré equation.", "method": "r²SCAN+rVV10 with PAW at 450 eV, in the DFT code. The learned potential PET-MAD searched for the face's reconstruction and the film's placing, and DFT relaxed the lowest that it found, with the ceramic's lower half held and the film's outer layers rigid. There is no dipole correction. Each material's crystal and surface energy, and an insulator's band edges, were calculated once beforehand, and aren't among this design's timed runs.", "check_against_measurements": {"summary": "The work of adhesion was compared with published wetting, mostly read at second hand (Harding 1970, Ogino 1973, Li 1992, Gladkikh 2015, and others). Nearly all is of liquid drops, whose works were divided by 0.78, the median ratio of the liquids' measured tensions to the calculated surface energies. On 46 pairs, changes were 0.73 J/m² off, against 0.84 for predicting none, but changes of substrate alone were no better than predicting none, and Fe, Co and Ni on silica came out about 1 J/m² too low. So the least change is supported only for a change of metal. A single contact angle, fitted to all pairs, does better, at 0.60. Pairs that reacted in the laboratory were left out, though some are allowed here, such as Ti on MgO. The angle was not scored, and the height and the barrier are unchecked. Three pairs that were found later, on Y₂O₃ and BaTiO₃, were missed by 0.4 to 0.6 J/m², and leave those figures nearly as they are. Only 16 of the listed crystals were compared, so the rest are unchecked, as are films of Sb, Bi and compounds.", "properties": {"work of adhesion": {"bar": "missed, with an error in a change of 0.73 J/m² where at most 0.45 was allowed, and 73% of signs right where 80% were needed", "least_change_taken_as_resolved": "0.8 J/m²"}}, "failed": {"a work of adhesion's change between two substrates": "an error in a change of 0.68 J/m², against a bar of 0.45 and 0.60 for predicting no change"}}, "warnings": ["This face's ending names its highest atoms, or an ionic crystal's highest cation, which needn't make up its whole outer plane."], "caution": "Some of these results are doubtful; see the notes after them.", "work_of_adhesion_J_per_m2": 0.67, "work_to_part_J_per_m2": 0.67, "work_to_part_before_sides_relax_J_per_m2": 0.99, "work_to_part_by_PET_MAD_J_per_m2": 0.5, "given_back_as_sides_relax_J_per_m2": {"film": 0.16, "ceramic": 0.15}, "contact_angle_degrees": 83, "metal_surface_energy_J_per_m2": 0.59, "ceramic_surface_energy_mean_of_both_faces_J_per_m2": 1.48, "first_layer_above_highest_ceramic_atom_angstrom": 2.63, "first_layer_to_nearest_ceramic_atom": {"Sn–Ca": {"least_angstrom": 3.2, "mean_angstrom": 3.36, "film_atoms": 10, "film_atoms_near_the_least": 10, "near_means_within_angstrom": 0.35}, "Sn–O": {"least_angstrom": 2.21, "mean_angstrom": 3.04, "film_atoms": 10, "film_atoms_near_the_least": 4, "near_means_within_angstrom": 0.35}, "Sn–Zr": {"least_angstrom": 4.2, "mean_angstrom": 4.87, "film_atoms": 10, "film_atoms_near_the_least": 4, "near_means_within_angstrom": 0.35}}, "in_the_top_angstrom_of_a_cell_of_the_bare_face": "2 O and 2 Ca", "area_angstrom2": 96.1, "film_principal_strains": [0.0583, -0.0191], "angle_as_laid_between_film_shortest_in_plane_bond_and_face_shortest_repeat_degrees": 73.8, "k_mesh": [5, 2, 1], "electron_barrier_with_HSE06_edges_eV": 1.63, "ceramic_HSE06_gap_on_its_mesh_eV": 5.66, "barrier_range_over_the_middle_atoms_eV": 0.32, "barrier_definition": "The bulk's HSE06 conduction edge, lined up on the electrostatic potential at the slab's middle atoms, less the slab's r²SCAN+rVV10 Fermi level. The range is the span of those atoms' line-ups. That span is between single sites of a thin, relaxed slab, and isn't the mean's error. In 173 test designs the innermost atoms alone moved the mean by at most about 0.25 eV.", "bulk_HSE06_and_r2SCAN_edges_seconds_on_16_CPUs": 69, "crystals": ["CaZrO₃ is indexed in Pnma, with a = 5.755 Å, b = 7.991 Å, c = 5.565 Å, as DFT relaxed it. It started from the Crystallography Open Database's entry 1532747, which PET-MAD relaxed first."], "structure_relaxed_by_PET_MAD": {"cell_angstrom": [[0.0, 5.755, 0.0], [-16.694, 0.0, 0.0], [0.0, 0.0, 36.911]], "elements": ["Ca", "Ca", "Ca", "Ca", "Ca", "Ca", "O", "O", "O", "O", "O", "O", "O", "O", "O", "O", "O", "O", "Zr", "Zr", "Zr", "Zr", "Zr", "Zr", "O", "O", "O", "O", "O", "O", "Ca", "Ca", "Ca", "Ca", "Ca", "Ca", "O", "O", "O", "O", "O", "O", "O", "O", "O", "O", "O", "O", "Zr", "Zr", "Zr", "Zr", "Zr", "Zr", "O", "O", "O", "O", "O", "O", "Ca", "Ca", "Ca", "Ca", "Ca", "Ca", "O", "O", "O", "O", "O", "O", "O", "O", "O", "O", "O", "O", "Zr", "Zr", "Zr", "Zr", "Zr", "Zr", "O", "O", "O", "O", "O", "O", "Ca", "Ca", "Ca", "Ca", "Ca", "Ca", "O", "O", "O", "O", "O", "O", "O", "O", "O", "O", "O", "O", "Zr", "Zr", "Zr", "Zr", "Zr", "Zr", "O", "O", "O", "O", "O", "O", "Sn", "Sn", "Sn", "Sn", "Sn", "Sn", "Sn", "Sn", "Sn", "Sn", "Sn", "Sn", "Sn", "Sn", "Sn", "Sn", "Sn", "Sn", "Sn", "Sn", "Sn", "Sn", "Sn", "Sn", "Sn", "Sn", "Sn", "Sn", "Sn", "Sn", "Sn", "Sn", "Sn", "Sn", "Sn", "Sn", "Sn", "Sn", "Sn", "Sn"], "positions_angstrom": [[-8.241, 5.473, 19.751], [-2.849, 5.367, 19.867], [-13.895, 5.462, 19.746], [-11.147, 2.585, 19.747], [-5.497, 2.49, 19.872], [-0.109, 2.596, 19.753], [-7.713, 3.146, 19.904], [-2.23, 3.203, 19.773], [-13.359, 3.148, 19.947], [-6.121, 0.329, 19.769], [-0.633, 0.269, 19.905], [-11.682, 0.27, 19.946], [-9.45, 1.196, 18.422], [-3.815, 1.093, 18.32], [-15.027, 1.184, 18.403], [-10.013, 4.061, 18.402], [-4.531, 3.971, 18.323], [-15.59, 4.074, 18.424], [-8.31, 2.878, 17.885], [-2.795, 2.865, 17.897], [-13.946, 2.878, 17.919], [-11.096, 5.755, 17.918], [-5.551, 5.743, 17.896], [-16.729, 5.756, 17.886], [-7.311, 4.656, 17.458], [-1.684, 4.63, 17.382], [-12.852, 4.673, 17.538], [-6.663, 1.752, 17.38], [-1.034, 1.78, 17.461], [-12.188, 1.796, 17.539], [-8.262, 0.305, 15.846], [-2.745, 0.288, 15.853], [-13.842, 0.288, 15.868], [-5.602, 3.165, 15.852], [-0.084, 3.183, 15.846], [-11.2, 3.166, 15.868], [-8.96, 2.638, 15.896], [-3.374, 2.614, 15.845], [-14.495, 2.645, 15.916], [-10.546, 5.522, 15.915], [-4.972, 5.491, 15.844], [-16.082, 5.515, 15.896], [-6.673, 1.716, 14.332], [-1.085, 1.719, 14.329], [-12.238, 1.702, 14.369], [-7.262, 4.596, 14.327], [-1.674, 4.594, 14.332], [-12.803, 4.579, 14.368], [-11.131, -0.007, 13.873], [-5.563, -0.008, 13.862], [-16.702, -0.001, 13.873], [-8.339, 2.876, 13.872], [-2.784, 2.868, 13.862], [-13.91, 2.87, 13.873], [-10.054, 4.008, 13.451], [-4.472, 4.012, 13.421], [-15.596, 4.01, 13.449], [-9.444, 1.132, 13.45], [-3.873, 1.134, 13.422], [-14.986, 1.13, 13.452], [-8.423, 5.455, 11.866], [-2.859, 5.455, 11.866], [-13.988, 5.455, 11.866], [-11.053, 2.578, 11.866], [-5.488, 2.578, 11.866], [-16.618, 2.578, 11.866], [-7.742, 3.12, 11.866], [-2.177, 3.12, 11.866], [-13.307, 3.12, 11.866], [-6.17, 0.242, 11.866], [-0.605, 0.242, 11.866], [-11.734, 0.242, 11.866], [-9.476, 1.182, 10.366], [-3.911, 1.182, 10.366], [-15.04, 1.182, 10.366], [-10.001, 4.059, 10.365], [-4.437, 4.059, 10.365], [-15.566, 4.059, 10.365], [-8.345, 2.863, 9.888], [-2.78, 2.863, 9.888], [-13.91, 2.863, 9.888], [-11.132, 5.741, 9.888], [-5.567, 5.741, 9.888], [-0.002, 5.741, 9.888], [-7.23, 4.584, 9.385], [-1.665, 4.584, 9.385], [-12.795, 4.584, 9.385], [-6.682, 1.706, 9.384], [-1.117, 1.706, 9.384], [-12.247, 1.706, 9.384], [-8.19, 0.254, 7.749], [-2.625, 0.254, 7.749], [-13.755, 0.254, 7.749], [-5.721, 3.131, 7.749], [-0.157, 3.131, 7.749], [-11.286, 3.131, 7.749], [-8.982, 2.656, 7.872], [-3.417, 2.656, 7.872], [-14.546, 2.656, 7.872], [-10.495, 5.534, 7.872], [-4.93, 5.534, 7.872], [-16.06, 5.534, 7.872], [-6.766, 1.574, 6.319], [-1.201, 1.574, 6.319], [-12.33, 1.574, 6.319], [-7.146, 4.452, 6.319], [-1.581, 4.452, 6.319], [-12.711, 4.452, 6.319], [-11.0, 0.012, 5.963], [-5.436, 0.012, 5.963], [-16.565, 0.012, 5.963], [-8.476, 2.89, 5.963], [-2.911, 2.89, 5.963], [-14.04, 2.89, 5.963], [-10.056, 3.999, 5.5], [-4.492, 3.999, 5.5], [-15.621, 3.999, 5.5], [-9.42, 1.121, 5.5], [-3.855, 1.121, 5.5], [-14.985, 1.121, 5.5], [-3.883, 2.992, 22.872], [-8.029, 2.952, 22.089], [-10.887, 2.923, 22.979], [-13.85, 2.92, 22.124], [-17.596, 2.966, 22.92], [-4.469, 0.116, 22.84], [-7.442, 0.09, 22.915], [-11.178, 0.042, 22.118], [-14.151, 0.047, 22.974], [-17.016, 0.073, 22.088], [-1.968, 0.107, 25.535], [-5.431, 0.11, 25.607], [-8.823, 0.099, 25.53], [-11.964, 0.091, 25.565], [-15.541, 0.096, 25.632], [-2.855, 2.984, 25.618], [-6.327, 2.987, 25.536], [-9.456, 2.977, 25.632], [-13.023, 2.968, 25.563], [-16.173, 2.973, 25.525], [-3.735, 2.979, 28.477], [-7.074, 2.979, 28.477], [-10.412, 2.979, 28.477], [-13.751, 2.979, 28.477], [-17.09, 2.979, 28.477], [-4.57, 0.101, 28.477], [-7.908, 0.101, 28.477], [-11.247, 0.101, 28.477], [-14.586, 0.101, 28.477], [-17.925, 0.101, 28.477], [-2.065, 0.101, 31.411], [-5.404, 0.101, 31.411], [-8.743, 0.101, 31.411], [-12.082, 0.101, 31.411], [-15.421, 0.101, 31.411], [-2.9, 2.979, 31.411], [-6.239, 2.979, 31.411], [-9.578, 2.979, 31.411], [-12.917, 2.979, 31.411], [-16.256, 2.979, 31.411]]}, "structure_relaxed_by_DFT": {"cell_angstrom": [[0.0, 5.755, 0.0], [-16.694, 0.0, 0.0], [0.0, 0.0, 36.911]], "elements": ["Ca", "Ca", "Ca", "Ca", "Ca", "Ca", "O", "O", "O", "O", "O", "O", "O", "O", "O", "O", "O", "O", "Zr", "Zr", "Zr", "Zr", "Zr", "Zr", "O", "O", "O", "O", "O", "O", "Ca", "Ca", "Ca", "Ca", "Ca", "Ca", "O", "O", "O", "O", "O", "O", "O", "O", "O", "O", "O", "O", "Zr", "Zr", "Zr", "Zr", "Zr", "Zr", "O", "O", "O", "O", "O", "O", "Ca", "Ca", "Ca", "Ca", "Ca", "Ca", "O", "O", "O", "O", "O", "O", "O", "O", "O", "O", "O", "O", "Zr", "Zr", "Zr", "Zr", "Zr", "Zr", "O", "O", "O", "O", "O", "O", "Ca", "Ca", "Ca", "Ca", "Ca", "Ca", "O", "O", "O", "O", "O", "O", "O", "O", "O", "O", "O", "O", "Zr", "Zr", "Zr", "Zr", "Zr", "Zr", "O", "O", "O", "O", "O", "O", "Sn", "Sn", "Sn", "Sn", "Sn", "Sn", "Sn", "Sn", "Sn", "Sn", "Sn", "Sn", "Sn", "Sn", "Sn", "Sn", "Sn", "Sn", "Sn", "Sn", "Sn", "Sn", "Sn", "Sn", "Sn", "Sn", "Sn", "Sn", "Sn", "Sn", "Sn", "Sn", "Sn", "Sn", "Sn", "Sn", "Sn", "Sn", "Sn", "Sn"], "positions_angstrom": [[-8.261, 5.434, 19.679], [-2.845, 5.354, 19.853], [-13.878, 5.439, 19.697], [-11.165, 2.561, 19.696], [-5.496, 2.472, 19.854], [-0.089, 2.558, 19.687], [-7.702, 3.136, 19.877], [-2.2, 3.205, 19.741], [-13.351, 3.149, 19.9], [-6.149, 0.326, 19.74], [-0.64, 0.26, 19.879], [-11.695, 0.273, 19.897], [-9.449, 1.19, 18.387], [-3.825, 1.099, 18.333], [-15.034, 1.177, 18.385], [-10.006, 4.056, 18.387], [-4.524, 3.976, 18.332], [-15.595, 4.066, 18.388], [-8.305, 2.865, 17.87], [-2.798, 2.862, 17.888], [-13.944, 2.869, 17.902], [-11.1, 5.747, 17.904], [-5.55, 5.738, 17.888], [-16.736, 5.744, 17.872], [-7.305, 4.649, 17.433], [-1.692, 4.63, 17.356], [-12.849, 4.665, 17.501], [-6.657, 1.75, 17.352], [-1.044, 1.772, 17.434], [-12.194, 1.788, 17.5], [-8.256, 0.309, 15.838], [-2.727, 0.3, 15.84], [-13.834, 0.296, 15.86], [-5.62, 3.177, 15.839], [-0.092, 3.187, 15.839], [-11.208, 3.173, 15.86], [-8.962, 2.641, 15.88], [-3.387, 2.621, 15.836], [-14.505, 2.644, 15.893], [-10.538, 5.521, 15.893], [-4.959, 5.498, 15.835], [-16.08, 5.519, 15.88], [-6.669, 1.726, 14.318], [-1.088, 1.727, 14.321], [-12.234, 1.714, 14.353], [-7.26, 4.605, 14.32], [-1.679, 4.604, 14.32], [-12.808, 4.592, 14.354], [-11.127, -0.003, 13.874], [-5.558, -0.002, 13.865], [-16.696, 0.003, 13.873], [-8.346, 2.881, 13.873], [-2.789, 2.876, 13.865], [-13.915, 2.875, 13.874], [-10.05, 4.014, 13.429], [-4.475, 4.015, 13.406], [-15.599, 4.015, 13.429], [-9.443, 1.138, 13.43], [-3.872, 1.138, 13.406], [-14.992, 1.137, 13.429], [-8.423, 5.455, 11.866], [-2.859, 5.455, 11.866], [-13.988, 5.455, 11.866], [-11.053, 2.578, 11.866], [-5.488, 2.578, 11.866], [-16.618, 2.578, 11.866], [-7.742, 3.12, 11.866], [-2.177, 3.12, 11.866], [-13.307, 3.12, 11.866], [-6.17, 0.242, 11.866], [-0.605, 0.242, 11.866], [-11.734, 0.242, 11.866], [-9.476, 1.182, 10.366], [-3.911, 1.182, 10.366], [-15.04, 1.182, 10.366], [-10.001, 4.059, 10.365], [-4.437, 4.059, 10.365], [-15.566, 4.059, 10.365], [-8.345, 2.863, 9.888], [-2.78, 2.863, 9.888], [-13.91, 2.863, 9.888], [-11.132, 5.741, 9.888], [-5.567, 5.741, 9.888], [-0.002, 5.741, 9.888], [-7.23, 4.584, 9.385], [-1.665, 4.584, 9.385], [-12.795, 4.584, 9.385], [-6.682, 1.706, 9.384], [-1.117, 1.706, 9.384], [-12.247, 1.706, 9.384], [-8.19, 0.254, 7.749], [-2.625, 0.254, 7.749], [-13.755, 0.254, 7.749], [-5.721, 3.131, 7.749], [-0.157, 3.131, 7.749], [-11.286, 3.131, 7.749], [-8.982, 2.656, 7.872], [-3.417, 2.656, 7.872], [-14.546, 2.656, 7.872], [-10.495, 5.534, 7.872], [-4.93, 5.534, 7.872], [-16.06, 5.534, 7.872], [-6.766, 1.574, 6.319], [-1.201, 1.574, 6.319], [-12.33, 1.574, 6.319], [-7.146, 4.452, 6.319], [-1.581, 4.452, 6.319], [-12.711, 4.452, 6.319], [-11.0, 0.012, 5.963], [-5.436, 0.012, 5.963], [-16.565, 0.012, 5.963], [-8.476, 2.89, 5.963], [-2.911, 2.89, 5.963], [-14.04, 2.89, 5.963], [-10.056, 3.999, 5.5], [-4.492, 3.999, 5.5], [-15.621, 3.999, 5.5], [-9.42, 1.121, 5.5], [-3.855, 1.121, 5.5], [-14.985, 1.121, 5.5], [-3.831, 3.01, 22.825], [-8.04, 2.956, 22.058], [-10.888, 2.935, 22.908], [-13.919, 2.932, 22.111], [-17.561, 2.964, 22.787], [-4.545, 0.13, 22.792], [-7.493, 0.087, 22.76], [-11.115, 0.054, 22.116], [-14.154, 0.058, 22.901], [-17.007, 0.079, 22.071], [-1.834, 0.121, 25.366], [-5.421, 0.121, 25.55], [-8.663, 0.121, 25.423], [-11.878, 0.116, 25.359], [-15.434, 0.118, 25.526], [-2.875, 2.998, 25.561], [-6.458, 2.999, 25.368], [-9.57, 2.997, 25.527], [-13.092, 2.994, 25.368], [-16.304, 2.996, 25.43], [-3.731, 2.986, 28.374], [-7.07, 2.986, 28.374], [-10.409, 2.986, 28.374], [-13.748, 2.986, 28.374], [-17.086, 2.986, 28.374], [-4.566, 0.108, 28.374], [-7.905, 0.108, 28.374], [-11.244, 0.108, 28.374], [-14.582, 0.108, 28.374], [-17.921, 0.108, 28.374], [-2.062, 0.108, 31.308], [-5.4, 0.108, 31.308], [-8.739, 0.108, 31.308], [-12.078, 0.108, 31.308], [-15.417, 0.108, 31.308], [-2.896, 2.986, 31.308], [-6.235, 2.986, 31.308], [-9.574, 2.986, 31.308], [-12.913, 2.986, 31.308], [-16.252, 2.986, 31.308]]}, "notes_on_the_results": {"warnings": ["The first layer's atoms have moved sideways against one another by 0.5 Å in rms, so that layer has turned or rearranged under the rest of the film, and the results are for that structure. In PET-MAD this placing takes 0.50 J/m² to part, against a median of 0.47 for all 16."]}, "run_times": ["search of a film's placings with PET-MAD (160 atoms): 138 s on 16 vCPUs (AMD EPYC).", "r²SCAN+rVV10 relaxation of a slab, 5 runs (40 to 160 atoms): 119 to 1,238 s each on 16 vCPUs (AMD EPYC, Intel Xeon).", "r²SCAN+rVV10 levels of a slab (160 atoms): 268 s on 16 vCPUs (AMD EPYC)."]}